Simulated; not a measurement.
{"formula": "MgNiPdF6", "space_group": "P4_2nm", "property": "effective masses", "method": {"name": "r²SCAN+U without spin–orbit coupling or phonons, as the bare bands' conductivity masses, averaged over each edge's carriers at 300 K", "program": "The DFT code and BoltzTraP2 26.3.1"}, "notes": ["A carrier's mass is the harmonic mean over directions.", "The distance to the next band is the least at one k-point, among the states within 0.1 eV of the edge.", "The moments are held in their order, which a real crystal may have lost at 300 K. Another order, even of nearly the same energy, can halve or double a heavy mass.", "Values are capped at 50 mₑ. A heavier mass is only rough, and the interpolation's noise can make it far too light.", "These masses can depend strongly on the U, and with the same U two codes differed by a quarter in one of our tests. Real carriers in such a crystal may hop as small polarons, which are left out.", "The remaining notes are on the crystal's structure and ground state.", "r²SCAN+U can choose the wrong magnetic order, or give one to a crystal that really has none."], "caution": "Some of these results are doubtful; see the notes after them.", "structure": {"cell": {"a": 4.777, "c": 9.474}, "sites": [["Mg", "2a", 0, 0, 0], ["Ni", "2a", 0, 0, 0.3347], ["Pd", "2a", 0, 0, 0.6672], ["F", "4c", 0.1824, 0.1824, 0.1665], ["F", "4c", 0.2031, 0.2031, 0.8461], ["F", "4c", 0.2052, 0.2052, 0.4895]], "relaxed_in": "r²SCAN+U (U = 2.4 eV on Ni)", "starting_structure": "a calculated one from the Alexandria database"}, "values": {"electron_mass_mₑ": 10, "electron_masses_by_direction_mₑ": {"in the ab plane": 6.9, "along c": "over 50"}, "electron_density_of_states_mass_mₑ": 12, "effective_density_of_conduction_states_at_300_K_per_cm3": 1.1e+21, "conduction_bottom_at": "M", "distance_to_the_next_conduction_band_of_its_spin_eV": 0.0, "hole_mass_mₑ": 3.2, "hole_masses_by_direction_mₑ": {"in the ab plane": 2.1, "along c": "over 50"}, "hole_density_of_states_mass_mₑ": 9.2, "effective_density_of_valence_states_at_300_K_per_cm3": 7.1e+20, "valence_top_at": "R", "distance_to_the_next_valence_band_of_its_spin_eV": 0.15}, "ground_state": {"method": "r²SCAN+U", "program": "dft", "energy_above_hull_meV_per_atom": 20, "magnetic_order": "antiferromagnetic"}, "notes_on_the_results": {"notes": ["Electrons, whose edge lies at M: 6.91 mₑ in the ab plane and 230 along c, with a harmonic mean of 10.2. Their density-of-states mass, with all bands and valleys, is 12.3 mₑ. At the edge's own wavevector, the next band of its spin lies 0.09 eV higher. Among the states within 0.1 eV of the edge, that vertical distance falls to zero.", "Holes, whose edge lies at R: 2.14 mₑ in the ab plane and 1600 along c, with a harmonic mean of 3.21. Their density-of-states mass, with all bands and valleys, is 9.25 mₑ. At the edge's own wavevector, the next band of its spin lies 0.42 eV lower. Among the states within 0.1 eV of the edge, that vertical distance falls to about 0.15 eV.", "The gap of these bands, 2.19 eV, is well under HSE06's, 3.94, but HSE06 can overstate the gaps of such compounds, so either may be the nearer.", "The remaining notes are on the crystal's structure and ground state.", "The crystal has moments on Pd, which has no U, and in our tests on such compounds the gap in r²SCAN+U was typically a third of HSE06's."], "on_the_method": {"known_error": "We have no test on magnets or on bands as narrow as its electrons' and holes', whose masses depend strongly on the functional and the U, and whose real carriers often hop as small polarons."}}, "run_times": {"this_property": ["r²SCAN+U single point with band energies, 5 runs (18 atoms, 192 k-points, spin-polarised): from 27 s (bands at 50 k-points) to 92 s (bands at 320 k-points) on 16 vCPUs (AMD EPYC), summing to 5.1 min.", "BoltzTraP2, band interpolation and Boltzmann transport (18 atoms, 10 bands, 546 irreducible k-points): 8 s on 4 vCPUs (AMD EPYC).", "Together these used 83 vCPU-minutes."]}}